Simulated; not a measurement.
{"formula": "Ba3SrY8Cu4O20", "space_group": "Pm", "property": "band gap", "method": {"name": "HSE06, without phonons or spin–orbit coupling", "program": "dft", "known_error": "In our tests on nine magnetic oxides of copper, HSE06's gap was always wider than the measured one, by 1.4 eV on average."}, "notes": ["The least direct gap is taken within one spin.", "Excitations within a partly filled d shell can absorb light far below this gap.", "Coordinates of k are in the reciprocal axes of the conventional cell.", "The remaining notes are on the crystal's structure and ground state.", "r²SCAN can choose the wrong magnetic order, or give one to a crystal that really has none."], "structure": {"cell": {"a": 7.142, "b": 5.646, "c": 12.116, "beta": 90.08}, "sites": [["Ba", "1a", 0, 0, 0], ["Ba", "1a", 0.364, 0, 0.5012], ["Ba", "1b", 0.5005, 0.5, 0.3114], ["Sr", "1b", 0.8535, 0.5, 0.8143], ["Y", "1a", 0.5371, 0, 0.832], ["Y", "1a", 0.5465, 0, 0.1175], ["Y", "1a", 0.8184, 0, 0.6199], ["Y", "1a", 0.828, 0, 0.3321], ["Y", "1b", 0.0347, 0.5, 0.481], ["Y", "1b", 0.0457, 0.5, 0.1927], ["Y", "1b", 0.3159, 0.5, 0.6952], ["Y", "1b", 0.3265, 0.5, 0.9791], ["Cu", "1a", 0.148, 0, 0.7465], ["Cu", "1a", 0.2148, 0, 0.2448], ["Cu", "1b", 0.6506, 0.5, 0.5688], ["Cu", "1b", 0.7155, 0.5, 0.0659], ["O", "1a", 0.5124, 0, 0.3057], ["O", "1a", 0.8528, 0, 0.8076], ["O", "1b", 0.0084, 0.5, 1.0005], ["O", "1b", 0.3503, 0.5, 0.5073], ["O", "2c", 0.0752, 0.2469, 0.6358], ["O", "2c", 0.0966, 0.2432, 0.3383], ["O", "2c", 0.2684, 0.242, 0.8387], ["O", "2c", 0.2857, 0.2454, 0.1329], ["O", "2c", 0.5821, 0.2582, 0.6814], ["O", "2c", 0.5981, 0.2584, 0.9724], ["O", "2c", 0.7663, 0.257, 0.474], ["O", "2c", 0.7864, 0.255, 0.178]], "relaxed_in": "r²SCAN", "starting_structure": "a calculated one from the Materials Project"}, "values": {"band_gap_eV": 3.59, "gap_type": "indirect", "valence_top_at": "zone-boundary point k = (0, 0, 0.5)", "conduction_bottom_at": "zone-boundary point k = (0, 0.5, 0.5)", "least_direct_gap_eV": 3.75, "least_direct_gap_at": "zone-boundary point k = (0, 0.5, 0.5)", "sizes_of_the_largest_moments_within_atomic_spheres_μB": {"Cu": 0.71}}, "ground_state": {"method": "r²SCAN", "program": "dft", "energy_above_hull_meV_per_atom": 11, "band_gap_eV": 1.47, "magnetic_order": "ferrimagnetic"}, "notes_on_the_results": {"notes": ["Both edges belong to the spin of the positive moments.", "The remaining notes are on the crystal's structure and ground state.", "Its opposed Cu moments are equal, as in an antiferromagnet, and it counts as ferrimagnetic only because no symmetry relates their sites."]}, "run_times": {"this_property": ["HSE06 single point with band energies (36 atoms, 18 k-points, bands at 8 k-points, spin-polarised): 2.0 min on 32 vCPUs (AMD EPYC)."]}}